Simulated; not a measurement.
{"formula": "Ir2Se3", "space_group": "R-3c", "property": "band gap under pressure", "method": {"name": "r²SCAN, from cells of slightly less and more volume with the shape and atoms relaxed, at 0 K", "program": "dft", "known_error": "In our tests of r²SCAN on nine mostly stiff crystals without moments, the gap's dE/d ln V was on average 1.0 eV from the measured one and its dE/dP 7 meV per GPa, though a soft crystal's error per GPa can be many times that."}, "notes": ["The slopes leave out spin–orbit coupling, which can change them."], "caution": "Some of these results are doubtful; see the notes after them.", "structure": {"cell": {"a": 6.32, "c": 16.554}, "sites": [["Ir", "12c", 0, 0, 0.1485], ["Se", "18e", 0.2967, 0, 0.25]], "relaxed_in": "r²SCAN", "starting_structure": "a calculated one from the Alexandria database"}, "values": {"gap_slope_with_pressure_meV_per_GPa": -2.0, "gap_slope_with_log_volume_eV": 0.3, "least_direct_gap_slope_with_log_volume_eV": -0.9, "hydrostatic_bulk_modulus_GPa": 148}, "ground_state": {"method": "r²SCAN", "program": "dft", "energy_above_hull_meV_per_atom": 47, "band_gap_eV": 0.63, "band_gap_with_spin_orbit_eV": 0.54, "magnetic_order": "none"}, "notes_on_the_results": {"notes": ["With 2% less and more volume (steps of 0.02 in ln V), and the shape and atoms relaxed, the pressure changes by +3.11 and −2.82 GPa, which is a bulk modulus of 148 GPa. Each 1% of volume changes a by 0.26% and c by 0.48%.", "The r²SCAN gap changes by −4 meV when squeezed and by +8 meV when stretched, so dE/d ln V is 0.30 eV and dE/dP is −2.0 meV per GPa. The two sides differ, so that slope is rough.", "The least direct gap changes by +17 meV when squeezed and by −19 meV when stretched, so its dE/d ln V is −0.90 eV and its dE/dP is 6.1 meV per GPa.", "A slope of under 1 eV in the volume is within the method's error, so even its sign is unsure.", "The remaining notes are on the crystal's structure and ground state.", "At its size, the gap in r²SCAN is typically 20 to 40% too narrow, by our tests, and can be under half the real one."]}, "run_times": {"this_property": ["r²SCAN relaxation in a fixed cell, 5 runs (10 atoms, 6×6×6 k-mesh): from 6 s (3 steps) to 11 s (4 steps) on 16 vCPUs (AMD EPYC), summing to 44 s.", "r²SCAN single point with band energies, 3 runs (10 atoms, 5×5×5 k-mesh, bands at 29 k-points): 16 s each on 4 vCPUs (AMD EPYC), summing to 48 s.", "Together these used 15 vCPU-minutes."]}}